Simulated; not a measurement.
{"series": "Wet etching of Si(NH₂)₃–NH₂, with 3 further water molecules", "what_changes": "the etchant", "about": "These values are gathered from the members' own records, and the series may have further members that aren't given here. A pair of members is compared in the methods that have both. The methods disagree on it if two put it in opposite orders, each by more than any stated margin, and it's otherwise too close to tell if one is within that margin. Signs are counted likewise. A percentage is null where the mean size is within the margin. Agreement between methods doesn't show that they're right.", "quantities": [{"quantity": "the free-energy barrier at 25 °C, in kJ/mol, as the largest rise from the separate reactants, their complex or an intermediate", "methods_and_checks": ["Each cluster is a free molecule, whose name gives the bond that breaks after a dash, or as atoms 1 and 2 of its SMILES, and one step's rate isn't a film's etch rate. The functionals' values are def2-TZVPD single points by PySCF 2.15.1, in SMD water unless another continuum is named, on B3LYP-D4's structures, which a learned potential proposed, and with B3LYP-D4's vibrations. Any CCSD(T) is Psi4 1.11's DLPNO, with MP2's correction to the basis limit and ωB97M-V's solvation. The separate reactants are the cluster alone, and the etchant with its waters, each at 1 mol/L but for water, which is pure. Every method's barrier is along the path whose top is the lowest found by ωB97M-V, though it may start from a minimum beside that path, and every method's highest free energy is on that same path, which needn't be the lowest by the other methods. These calculations missed their check against measurements. ωB97M-V's barriers are 13 kJ/mol (17%) off on average for molecules in water, and order 49 of 53 clearly different pairs rightly, but its differences are about as far off as the measured ones are large. Against films' etch rates it's 27 kJ/mol (30%) off for Si, Ge and their compounds, and 44 (54%) too low for metals' oxides. It orders only 24 of 35 clear pairs of films rightly, and wrongly makes nitride faster than silica in dilute HF, and Ge slower than Si in H₂O₂.", {"for": ["OH⁻", "H₃O⁺ (hydrolysis)", "water, helped by HF", "water, helped by F⁻", "water, helped by H₂SO₄", "water, helped by NH₃", "water, helped by NH₄⁺", "water, helped by ethylenediamine", "OH⁻ with N(CH₃)₄⁺", "water, helped by acetic acid"], "about": "Water's own path also runs in such a bath, so a barrier above water's doesn't mean that this etchant slows the step."}, {"for": ["two HF", "HF with H₃O⁺", "F⁻ with NH₄⁺", "HF₂⁻ with NH₄⁺", "HF with HCl", "HF with acetic acid", "HF with H₃PO₄", "H₃PO₄ with H₃O⁺", "H₂SO₄", "water, helped by H₂SO₄", "HCl", "OH⁻ with N(CH₃)₄⁺"], "about": "The etchant's parts start together, and the cost of bringing them together from a dilute bath is left out."}], "members": [{"member": "water", "note": "Associative.", "ωB97M-V": 74.8, "PBE0-D3(BJ)": 69.7, "r²SCAN-D4": 62.8, "LC-ωPBE-D3(BJ)": 72.1, "CCSD(T)": 83.5, "ωB97M-V in C-PCM": 78.3}, {"member": "OH⁻", "note": "Associative.", "ωB97M-V": 70.4, "PBE0-D3(BJ)": 73.6, "r²SCAN-D4": 66.9, "LC-ωPBE-D3(BJ)": 77.3, "CCSD(T)": 74.5, "ωB97M-V in C-PCM": 72.8}, {"member": "H₃O⁺ (hydrolysis)", "note": "Associative.", "ωB97M-V": 38.9, "PBE0-D3(BJ)": 39.9, "r²SCAN-D4": 41.2, "LC-ωPBE-D3(BJ)": 44.8, "CCSD(T)": 43.3, "ωB97M-V in C-PCM": 35.1}, {"member": "HF", "note": "Associative.", "ωB97M-V": 16.5, "PBE0-D3(BJ)": 21.1, "r²SCAN-D4": 20.8, "LC-ωPBE-D3(BJ)": 23.4, "CCSD(T)": 17.4, "ωB97M-V in C-PCM": 19.0}, {"member": "F⁻", "note": "Associative.", "ωB97M-V": 74.1, "PBE0-D3(BJ)": 75.1, "r²SCAN-D4": 67.3, "LC-ωPBE-D3(BJ)": 80.7, "CCSD(T)": 80.3, "ωB97M-V in C-PCM": 76.2}, {"member": "HF₂⁻", "note": "Associative.", "ωB97M-V": 41.7, "PBE0-D3(BJ)": 41.7, "r²SCAN-D4": 31.6, "LC-ωPBE-D3(BJ)": 42.9, "CCSD(T)": 50.6, "ωB97M-V in C-PCM": 55.3}, {"member": "two HF", "note": "Associative. Its zero leaves out the coming together of HF and HF from a dilute bath, whose free energy is +4 kJ/mol by ωB97M-V at 1 mol/L, from three waters round each.", "ωB97M-V": 40.4, "PBE0-D3(BJ)": 42.2, "r²SCAN-D4": 42.8, "LC-ωPBE-D3(BJ)": 46.6, "CCSD(T)": 44.1, "ωB97M-V in C-PCM": 32.2}, {"member": "HF with H₃O⁺", "note": "Associative. Its zero leaves out the coming together of HF and H₃O⁺ from a dilute bath, whose free energy is +21 kJ/mol by ωB97M-V at 1 mol/L, from three waters round each.", "ωB97M-V": 28.9, "PBE0-D3(BJ)": 38.2, "r²SCAN-D4": 33.8, "LC-ωPBE-D3(BJ)": 34.6, "CCSD(T)": 30.3, "ωB97M-V in C-PCM": 34.9}, {"member": "F⁻ with NH₄⁺", "note": "Associative. Its zero leaves out the coming together of F⁻ and NH₄⁺ from a dilute bath, whose free energy is −6 kJ/mol by ωB97M-V at 1 mol/L, from three waters round each.", "ωB97M-V": 50.3, "PBE0-D3(BJ)": 50.6, "r²SCAN-D4": 47.4, "LC-ωPBE-D3(BJ)": 54.4, "CCSD(T)": 55.7, "ωB97M-V in C-PCM": 52.2}, {"member": "HF₂⁻ with NH₄⁺", "note": "Associative. Its zero leaves out the coming together of HF₂⁻ and NH₄⁺ from a dilute bath, whose free energy is +11 kJ/mol by ωB97M-V at 1 mol/L, from three waters round each.", "ωB97M-V": 26.2, "PBE0-D3(BJ)": 26.6, "r²SCAN-D4": 25.7, "LC-ωPBE-D3(BJ)": 27.4, "ωB97M-V in C-PCM": 45.3}, {"member": "HF with HCl", "note": "Associative. Its zero leaves out the coming together of Cl⁻, H₃O⁺ and HF from a dilute bath, whose free energy is +45 kJ/mol by ωB97M-V at 1 mol/L, from three waters round each.", "ωB97M-V": 41.3, "PBE0-D3(BJ)": 41.2, "r²SCAN-D4": 43.9, "LC-ωPBE-D3(BJ)": 44.8, "CCSD(T)": 43.2, "ωB97M-V in C-PCM": 39.8}, {"member": "HF with acetic acid", "note": "Associative. Its zero leaves out the coming together of C₂H₄O₂ and HF from a dilute bath, whose free energy is +5 kJ/mol by ωB97M-V at 1 mol/L, from three waters round each.", "ωB97M-V": 39.4, "PBE0-D3(BJ)": 41.4, "r²SCAN-D4": 38.9, "LC-ωPBE-D3(BJ)": 44.1, "ωB97M-V in C-PCM": 42.0}, {"member": "HF with H₃PO₄", "note": "Associative. Its zero leaves out the coming together of HF and H₃PO₄ from a dilute bath, whose free energy is +3 kJ/mol by ωB97M-V at 1 mol/L, from three waters round each. Its record lists a doubt.", "ωB97M-V": 40.2, "PBE0-D3(BJ)": 43.7, "r²SCAN-D4": 38.8, "LC-ωPBE-D3(BJ)": 41.5, "ωB97M-V in C-PCM": 41.3}, {"member": "water, helped by HF", "note": "Associative. Its record lists a doubt.", "ωB97M-V": 39.5, "PBE0-D3(BJ)": 40.8, "r²SCAN-D4": 40.4, "LC-ωPBE-D3(BJ)": 46.5, "CCSD(T)": 46.0, "ωB97M-V in C-PCM": 34.8}, {"member": "water, helped by F⁻", "note": "Associative.", "ωB97M-V": 110.5, "PBE0-D3(BJ)": 104.3, "r²SCAN-D4": 96.0, "LC-ωPBE-D3(BJ)": 111.0, "CCSD(T)": 120.9, "ωB97M-V in C-PCM": 115.1}, {"member": "H₃PO₄", "note": "Associative.", "ωB97M-V": 41.2, "PBE0-D3(BJ)": 43.9, "r²SCAN-D4": 42.2, "LC-ωPBE-D3(BJ)": 40.1, "CCSD(T)": 45.8}, {"member": "H₂PO₄⁻", "note": "Associative.", "ωB97M-V": 31.1, "ωB97M-V in C-PCM": 47.0}, {"member": "H₃PO₄ with H₃O⁺", "note": "Associative. Its zero leaves out the coming together of H₃PO₄ and H₃O⁺ from a dilute bath, whose free energy is +10 kJ/mol by ωB97M-V at 1 mol/L, from three waters round each.", "ωB97M-V": 58.8, "PBE0-D3(BJ)": 58.5, "r²SCAN-D4": 56.6, "LC-ωPBE-D3(BJ)": 63.0, "ωB97M-V in C-PCM": 72.6}, {"member": "H₂SO₄", "note": "Associative. Its zero leaves out the coming together of HSO₄⁻ and H₃O⁺ from a dilute bath, whose free energy is +21 kJ/mol by ωB97M-V at 1 mol/L, from three waters round each.", "ωB97M-V": 43.5, "PBE0-D3(BJ)": 42.1, "r²SCAN-D4": 42.3, "LC-ωPBE-D3(BJ)": 48.6, "ωB97M-V in C-PCM": 37.5}, {"member": "water, helped by H₂SO₄", "note": "Associative. Its zero leaves out the coming together of HSO₄⁻ and H₃O⁺ from a dilute bath, whose free energy is +13 kJ/mol by ωB97M-V at 1 mol/L, from three waters round each.", "ωB97M-V": 47.3, "PBE0-D3(BJ)": 45.7, "r²SCAN-D4": 45.6, "LC-ωPBE-D3(BJ)": 51.2, "ωB97M-V in C-PCM": 42.0}, {"member": "HCl", "note": "Direct. Its zero leaves out the coming together of Cl⁻ and H₃O⁺ from a dilute bath, whose free energy is +22 kJ/mol by ωB97M-V at 1 mol/L, from three waters round each. Its record lists a doubt.", "ωB97M-V": 48.9, "PBE0-D3(BJ)": 55.6, "r²SCAN-D4": 52.9, "LC-ωPBE-D3(BJ)": 51.7, "CCSD(T)": 47.9, "ωB97M-V in C-PCM": 58.1}, {"member": "NH₃", "note": "Associative.", "ωB97M-V": 71.8, "PBE0-D3(BJ)": 57.6, "r²SCAN-D4": 52.7, "LC-ωPBE-D3(BJ)": 63.3, "CCSD(T)": 76.3, "ωB97M-V in C-PCM": 87.5}, {"member": "water, helped by NH₃", "note": "Associative.", "ωB97M-V": 70.6, "PBE0-D3(BJ)": 57.8, "r²SCAN-D4": 51.9, "LC-ωPBE-D3(BJ)": 66.9, "ωB97M-V in C-PCM": 77.3}, {"member": "water, helped by NH₄⁺", "note": "Associative.", "ωB97M-V": 49.8, "PBE0-D3(BJ)": 41.6, "r²SCAN-D4": 36.1, "LC-ωPBE-D3(BJ)": 50.1, "ωB97M-V in C-PCM": 57.8}, {"member": "water, helped by ethylenediamine", "note": "Associative.", "ωB97M-V": 60.8, "PBE0-D3(BJ)": 51.0, "r²SCAN-D4": 45.7, "LC-ωPBE-D3(BJ)": 58.4, "ωB97M-V in C-PCM": 68.0}, {"member": "OH⁻ with N(CH₃)₄⁺", "note": "Associative. Its zero leaves out the coming together of C₄H₁₂N⁺ and OH⁻ from a dilute bath, whose free energy is +6 kJ/mol by ωB97M-V at 1 mol/L, from three waters round each.", "ωB97M-V": 65.9, "PBE0-D3(BJ)": 68.1, "r²SCAN-D4": 64.3, "LC-ωPBE-D3(BJ)": 71.3, "ωB97M-V in C-PCM": 62.0}, {"member": "NH₂O⁻", "note": "Associative.", "ωB97M-V": 59.8, "PBE0-D3(BJ)": 62.8, "r²SCAN-D4": 56.8, "LC-ωPBE-D3(BJ)": 66.6, "CCSD(T)": 64.6, "ωB97M-V in C-PCM": 64.7}, {"member": "NH₂OH, by its O", "note": "Associative.", "ωB97M-V": 63.3, "PBE0-D3(BJ)": 60.3, "r²SCAN-D4": 51.7, "LC-ωPBE-D3(BJ)": 61.8, "CCSD(T)": 68.8, "ωB97M-V in C-PCM": 76.5}, {"member": "HO₂⁻, keeping its O–O bond", "note": "Associative.", "ωB97M-V": 63.0, "PBE0-D3(BJ)": 61.7, "r²SCAN-D4": 55.6, "LC-ωPBE-D3(BJ)": 66.4, "CCSD(T)": 66.4, "ωB97M-V in C-PCM": 75.0}, {"member": "H₂O₂, keeping its O–O bond", "note": "Associative.", "ωB97M-V": 51.0, "PBE0-D3(BJ)": 50.6, "r²SCAN-D4": 42.1, "LC-ωPBE-D3(BJ)": 50.7, "CCSD(T)": 58.9, "ωB97M-V in C-PCM": 57.5}, {"member": "acetic acid", "note": "Associative.", "ωB97M-V": 22.7, "PBE0-D3(BJ)": 24.2, "r²SCAN-D4": 23.1, "LC-ωPBE-D3(BJ)": 23.3, "ωB97M-V in C-PCM": 34.5}, {"member": "water, helped by acetic acid", "note": "Associative.", "ωB97M-V": 37.3, "PBE0-D3(BJ)": 38.6, "r²SCAN-D4": 37.1, "LC-ωPBE-D3(BJ)": 43.9, "ωB97M-V in C-PCM": 38.7}]}, {"quantity": "the path's highest free energy above the separate reactants at 25 °C, in kJ/mol", "methods_and_checks": ["Each cluster is a free molecule, whose name gives the bond that breaks after a dash, or as atoms 1 and 2 of its SMILES, and one step's rate isn't a film's etch rate. The functionals' values are def2-TZVPD single points by PySCF 2.15.1, in SMD water unless another continuum is named, on B3LYP-D4's structures, which a learned potential proposed, and with B3LYP-D4's vibrations. Any CCSD(T) is Psi4 1.11's DLPNO, with MP2's correction to the basis limit and ωB97M-V's solvation. The separate reactants are the cluster alone, and the etchant with its waters, each at 1 mol/L but for water, which is pure. Every method's barrier is along the path whose top is the lowest found by ωB97M-V, though it may start from a minimum beside that path, and every method's highest free energy is on that same path, which needn't be the lowest by the other methods. These calculations missed their check against measurements. ωB97M-V's barriers are 13 kJ/mol (17%) off on average for molecules in water, and order 49 of 53 clearly different pairs rightly, but its differences are about as far off as the measured ones are large. Against films' etch rates it's 27 kJ/mol (30%) off for Si, Ge and their compounds, and 44 (54%) too low for metals' oxides. It orders only 24 of 35 clear pairs of films rightly, and wrongly makes nitride faster than silica in dilute HF, and Ge slower than Si in H₂O₂.", {"for": ["OH⁻", "H₃O⁺ (hydrolysis)", "water, helped by HF", "water, helped by F⁻", "water, helped by H₂SO₄", "water, helped by NH₃", "water, helped by NH₄⁺", "water, helped by ethylenediamine", "OH⁻ with N(CH₃)₄⁺", "water, helped by acetic acid"], "about": "Water's own path also runs in such a bath, so a barrier above water's doesn't mean that this etchant slows the step."}, {"for": ["two HF", "HF with H₃O⁺", "F⁻ with NH₄⁺", "HF₂⁻ with NH₄⁺", "HF with HCl", "HF with acetic acid", "HF with H₃PO₄", "H₃PO₄ with H₃O⁺", "H₂SO₄", "water, helped by H₂SO₄", "HCl", "OH⁻ with N(CH₃)₄⁺"], "about": "The etchant's parts start together, and the cost of bringing them together from a dilute bath is left out."}], "members": [{"member": "water", "ωB97M-V": 74.8, "PBE0-D3(BJ)": 69.7, "r²SCAN-D4": 62.8, "LC-ωPBE-D3(BJ)": 72.1, "CCSD(T)": 83.5, "ωB97M-V in C-PCM": 78.3}, {"member": "OH⁻", "ωB97M-V": 70.4, "PBE0-D3(BJ)": 73.6, "r²SCAN-D4": 66.9, "LC-ωPBE-D3(BJ)": 77.3, "CCSD(T)": 74.5, "ωB97M-V in C-PCM": 72.8}, {"member": "H₃O⁺ (hydrolysis)", "ωB97M-V": -3.5, "PBE0-D3(BJ)": -6.1, "r²SCAN-D4": -6.4, "LC-ωPBE-D3(BJ)": -3.6, "CCSD(T)": 1.3, "ωB97M-V in C-PCM": -5.2}, {"member": "HF", "ωB97M-V": 5.6, "PBE0-D3(BJ)": 9.3, "r²SCAN-D4": 3.0, "LC-ωPBE-D3(BJ)": 5.8, "CCSD(T)": 11.4, "ωB97M-V in C-PCM": 18.0}, {"member": "F⁻", "ωB97M-V": 74.1, "PBE0-D3(BJ)": 75.1, "r²SCAN-D4": 67.3, "LC-ωPBE-D3(BJ)": 80.7, "CCSD(T)": 80.3, "ωB97M-V in C-PCM": 76.2}, {"member": "HF₂⁻", "ωB97M-V": 41.7, "PBE0-D3(BJ)": 41.7, "r²SCAN-D4": 31.6, "LC-ωPBE-D3(BJ)": 42.9, "CCSD(T)": 50.6, "ωB97M-V in C-PCM": 55.3}, {"member": "two HF", "ωB97M-V": -2.4, "PBE0-D3(BJ)": -0.2, "r²SCAN-D4": -5.7, "LC-ωPBE-D3(BJ)": -1.8, "CCSD(T)": 3.2, "ωB97M-V in C-PCM": 3.1}, {"member": "HF with H₃O⁺", "ωB97M-V": -36.5, "PBE0-D3(BJ)": -38.3, "r²SCAN-D4": -37.7, "LC-ωPBE-D3(BJ)": -40.9, "CCSD(T)": -31.7, "ωB97M-V in C-PCM": -41.4}, {"member": "F⁻ with NH₄⁺", "ωB97M-V": 50.3, "PBE0-D3(BJ)": 50.6, "r²SCAN-D4": 47.4, "LC-ωPBE-D3(BJ)": 54.4, "CCSD(T)": 55.7, "ωB97M-V in C-PCM": 52.2}, {"member": "HF₂⁻ with NH₄⁺", "ωB97M-V": 26.2, "PBE0-D3(BJ)": 24.6, "r²SCAN-D4": 17.4, "LC-ωPBE-D3(BJ)": 22.4, "ωB97M-V in C-PCM": 45.3}, {"member": "HF with HCl", "ωB97M-V": -28.8, "PBE0-D3(BJ)": -23.7, "r²SCAN-D4": -26.6, "LC-ωPBE-D3(BJ)": -27.6, "CCSD(T)": -27.8, "ωB97M-V in C-PCM": -27.5}, {"member": "HF with acetic acid", "ωB97M-V": -4.4, "PBE0-D3(BJ)": -1.6, "r²SCAN-D4": -7.2, "LC-ωPBE-D3(BJ)": -4.4, "ωB97M-V in C-PCM": 11.6}, {"member": "HF with H₃PO₄", "ωB97M-V": -8.5, "PBE0-D3(BJ)": -12.1, "r²SCAN-D4": -16.7, "LC-ωPBE-D3(BJ)": -13.1, "ωB97M-V in C-PCM": 12.5}, {"member": "water, helped by HF", "ωB97M-V": 19.4, "PBE0-D3(BJ)": 22.6, "r²SCAN-D4": 15.4, "LC-ωPBE-D3(BJ)": 20.2, "CCSD(T)": 29.0, "ωB97M-V in C-PCM": 34.8}, {"member": "water, helped by F⁻", "ωB97M-V": 110.5, "PBE0-D3(BJ)": 104.3, "r²SCAN-D4": 96.0, "LC-ωPBE-D3(BJ)": 111.0, "CCSD(T)": 120.9, "ωB97M-V in C-PCM": 115.1}, {"member": "H₃PO₄", "ωB97M-V": 2.7, "PBE0-D3(BJ)": -4.7, "r²SCAN-D4": -5.8, "LC-ωPBE-D3(BJ)": -2.1, "CCSD(T)": 8.0, "ωB97M-V in C-PCM": 14.3}, {"member": "H₂PO₄⁻", "ωB97M-V": 31.1, "PBE0-D3(BJ)": 28.1, "r²SCAN-D4": 25.1, "ωB97M-V in C-PCM": 47.0}, {"member": "H₃PO₄ with H₃O⁺", "ωB97M-V": -31.5, "PBE0-D3(BJ)": -37.2, "r²SCAN-D4": -34.3, "LC-ωPBE-D3(BJ)": -33.9, "ωB97M-V in C-PCM": -12.1}, {"member": "H₂SO₄", "ωB97M-V": -35.8, "PBE0-D3(BJ)": -34.9, "r²SCAN-D4": -33.6, "LC-ωPBE-D3(BJ)": -39.4, "ωB97M-V in C-PCM": -41.6}, {"member": "water, helped by H₂SO₄", "ωB97M-V": -36.2, "PBE0-D3(BJ)": -37.3, "r²SCAN-D4": -35.4, "LC-ωPBE-D3(BJ)": -41.3, "ωB97M-V in C-PCM": -34.4}, {"member": "HCl", "ωB97M-V": 10.7, "PBE0-D3(BJ)": 13.7, "r²SCAN-D4": 16.2, "LC-ωPBE-D3(BJ)": 11.3, "CCSD(T)": 8.2, "ωB97M-V in C-PCM": 16.6}, {"member": "NH₃", "ωB97M-V": 71.8, "PBE0-D3(BJ)": 57.6, "r²SCAN-D4": 52.7, "LC-ωPBE-D3(BJ)": 63.3, "CCSD(T)": 76.3, "ωB97M-V in C-PCM": 87.5}, {"member": "water, helped by NH₃", "ωB97M-V": 70.6, "PBE0-D3(BJ)": 57.8, "r²SCAN-D4": 51.9, "LC-ωPBE-D3(BJ)": 66.9, "ωB97M-V in C-PCM": 77.3}, {"member": "water, helped by NH₄⁺", "ωB97M-V": 49.8, "PBE0-D3(BJ)": 41.6, "r²SCAN-D4": 36.0, "LC-ωPBE-D3(BJ)": 50.1, "ωB97M-V in C-PCM": 57.8}, {"member": "water, helped by ethylenediamine", "ωB97M-V": 60.8, "PBE0-D3(BJ)": 51.0, "r²SCAN-D4": 45.7, "LC-ωPBE-D3(BJ)": 58.4, "ωB97M-V in C-PCM": 68.0}, {"member": "OH⁻ with N(CH₃)₄⁺", "ωB97M-V": 65.9, "PBE0-D3(BJ)": 68.1, "r²SCAN-D4": 64.3, "LC-ωPBE-D3(BJ)": 71.3, "ωB97M-V in C-PCM": 62.0}, {"member": "NH₂O⁻", "ωB97M-V": 59.8, "PBE0-D3(BJ)": 62.8, "r²SCAN-D4": 56.8, "LC-ωPBE-D3(BJ)": 66.6, "CCSD(T)": 64.6, "ωB97M-V in C-PCM": 64.7}, {"member": "NH₂OH, by its O", "ωB97M-V": 63.3, "PBE0-D3(BJ)": 60.3, "r²SCAN-D4": 51.7, "LC-ωPBE-D3(BJ)": 61.8, "CCSD(T)": 68.8, "ωB97M-V in C-PCM": 76.5}, {"member": "HO₂⁻, keeping its O–O bond", "ωB97M-V": 63.0, "PBE0-D3(BJ)": 61.7, "r²SCAN-D4": 55.6, "LC-ωPBE-D3(BJ)": 66.4, "CCSD(T)": 66.4, "ωB97M-V in C-PCM": 75.0}, {"member": "H₂O₂, keeping its O–O bond", "ωB97M-V": 51.0, "PBE0-D3(BJ)": 49.6, "r²SCAN-D4": 40.4, "LC-ωPBE-D3(BJ)": 50.7, "CCSD(T)": 58.9, "ωB97M-V in C-PCM": 57.5}, {"member": "acetic acid", "ωB97M-V": 22.7, "PBE0-D3(BJ)": 16.3, "r²SCAN-D4": 13.5, "LC-ωPBE-D3(BJ)": 20.4, "ωB97M-V in C-PCM": 34.5}, {"member": "water, helped by acetic acid", "ωB97M-V": 25.3, "PBE0-D3(BJ)": 23.6, "r²SCAN-D4": 18.0, "LC-ωPBE-D3(BJ)": 25.4, "ωB97M-V in C-PCM": 38.7}]}, {"quantity": "the free energy of the whole reaction with the neutral reagent, between separate molecules with no explicit water at 25 °C, in kJ/mol", "methods_and_checks": ["Each cluster is a free molecule, whose name gives the bond that breaks after a dash, or as atoms 1 and 2 of its SMILES, and one step's rate isn't a film's etch rate. The functionals' values are def2-TZVPD single points by PySCF 2.15.1, in SMD water unless another continuum is named, on B3LYP-D4's structures, which a learned potential proposed, and with B3LYP-D4's vibrations. Any CCSD(T) is Psi4 1.11's DLPNO, with MP2's correction to the basis limit and ωB97M-V's solvation. The separate reactants are the cluster alone, and the etchant with its waters, each at 1 mol/L but for water, which is pure.", "Against eight measured equilibria, ωB97M-V's net reactions are 28 kJ/mol (109%) too favourable for the four in which HF replaces a borate's OH, and 6 (47%) off on average for the rest.", {"for": ["HF"], "about": "Against the NBS tables (Wagman et al., J. Phys. Chem. Ref. Data 11, Suppl. 2, 1982), ωB97M-V in SMD hydrates a lone HF 14 kJ/mol (43%) too weakly, and a water 4 kJ/mol (16%) too strongly, which by itself makes the side with HF too high."}], "members": [{"member": "water", "ωB97M-V": -51.2, "PBE0-D3(BJ)": -48.8, "r²SCAN-D4": -53.6, "LC-ωPBE-D3(BJ)": -48.7, "CCSD(T)": -50.5, "ωB97M-V in C-PCM": -54.9}, {"member": "HF", "ωB97M-V": -97.4, "PBE0-D3(BJ)": -93.3, "r²SCAN-D4": -100.8, "LC-ωPBE-D3(BJ)": -94.6, "CCSD(T)": -95.3, "ωB97M-V in C-PCM": -98.0}, {"member": "H₃PO₄", "note": "The form of N[Si](N)(N)OP(=O)(O)O that is used has NH₃(Si) and O(P) in place of the named form's NH₂(Si) and OH(P), since none was found that is clearly lower by ωB97M-V.", "ωB97M-V": -85.9, "PBE0-D3(BJ)": -88.6, "r²SCAN-D4": -91.3, "LC-ωPBE-D3(BJ)": -91.4, "CCSD(T)": -85.3, "ωB97M-V in C-PCM": -76.3}, {"member": "H₂SO₄", "note": "The form of N[Si](N)(N)OS(=O)(=O)O that is used has NH₃(Si) and O(S) in place of the named form's NH₂(Si) and OH(S), since none was found that is clearly lower by ωB97M-V.", "ωB97M-V": -129.5, "PBE0-D3(BJ)": -130.3, "r²SCAN-D4": -133.1, "LC-ωPBE-D3(BJ)": -135.4, "CCSD(T)": -128.8, "ωB97M-V in C-PCM": -120.3}, {"member": "HCl", "ωB97M-V": -56.3, "PBE0-D3(BJ)": -59.8, "r²SCAN-D4": -58.8, "LC-ωPBE-D3(BJ)": -56.0, "CCSD(T)": -54.5, "ωB97M-V in C-PCM": -54.1}, {"member": "NH₂OH, by its O", "ωB97M-V": -39.0, "PBE0-D3(BJ)": -35.1, "r²SCAN-D4": -40.8, "LC-ωPBE-D3(BJ)": -35.4, "CCSD(T)": -38.3, "ωB97M-V in C-PCM": -39.5}, {"member": "H₂O₂, keeping its O–O bond", "ωB97M-V": -37.3, "PBE0-D3(BJ)": -34.1, "r²SCAN-D4": -42.7, "LC-ωPBE-D3(BJ)": -32.8, "CCSD(T)": -36.5, "ωB97M-V in C-PCM": -40.2}, {"member": "acetic acid", "ωB97M-V": -38.4, "PBE0-D3(BJ)": -35.1, "r²SCAN-D4": -39.4, "LC-ωPBE-D3(BJ)": -36.8, "CCSD(T)": -36.7, "ωB97M-V in C-PCM": -40.1}], "agreement": {"margin": 4.0, "all methods": {"on_each_member's_sign": {"agree": 8, "disagree": 0}, "on_each_pair's_order": {"agree": 23, "disagree": 0, "too_close_to_tell": 5}}, "PBE0-D3(BJ) against ωB97M-V": {"on_each_member's_sign": {"agree": 8, "disagree": 0}, "on_each_pair's_order": {"agree": 25, "disagree": 0, "too_close_to_tell": 3}, "mean_difference": 1.24, "mean_absolute_difference_as_percent_of_the_mean_size": 4.5, "mean_absolute_difference_in_changes_between_members_as_percent_of_their_mean_size": 9.1}, "r²SCAN-D4 against ωB97M-V": {"on_each_member's_sign": {"agree": 8, "disagree": 0}, "on_each_pair's_order": {"agree": 25, "disagree": 0, "too_close_to_tell": 3}, "mean_difference": -3.19, "mean_absolute_difference_as_percent_of_the_mean_size": 4.8, "mean_absolute_difference_in_changes_between_members_as_percent_of_their_mean_size": 4.9}, "LC-ωPBE-D3(BJ) against ωB97M-V": {"on_each_member's_sign": {"agree": 8, "disagree": 0}, "on_each_pair's_order": {"agree": 24, "disagree": 0, "too_close_to_tell": 4}, "mean_difference": 0.488, "mean_absolute_difference_as_percent_of_the_mean_size": 5.0, "mean_absolute_difference_in_changes_between_members_as_percent_of_their_mean_size": 11.7}, "CCSD(T) against ωB97M-V": {"on_each_member's_sign": {"agree": 8, "disagree": 0}, "on_each_pair's_order": {"agree": 24, "disagree": 0, "too_close_to_tell": 4}, "mean_difference": 1.14, "mean_absolute_difference_as_percent_of_the_mean_size": 1.7, "mean_absolute_difference_in_changes_between_members_as_percent_of_their_mean_size": 1.8}, "ωB97M-V in C-PCM against ωB97M-V": {"on_each_member's_sign": {"agree": 8, "disagree": 0}, "on_each_pair's_order": {"agree": 24, "disagree": 0, "too_close_to_tell": 4}, "mean_difference": 1.45, "mean_absolute_difference_as_percent_of_the_mean_size": 5.7, "mean_absolute_difference_in_changes_between_members_as_percent_of_their_mean_size": 15.2}}}]}